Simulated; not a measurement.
{"formula": "NaLaSe2", "space_group": "R-3m", "property": "lattice thermal conductivity", "of": {"temperature_K": 300}, "method": {"name": "the phonons' Boltzmann equation with three-phonon, four-phonon and isotope scattering, and wave-like tunnelling between branches, on forces from r²SCAN+rVV10", "program": "The DFT code, phono3py 4.13 and FourPhonon 1.3, with our own scripts for the force constants", "known_error": "In our test of r²SCAN near 300 K on 44 crystals that are bonded in three dimensions, it lay typically 13% above single crystals' measured values and 50% above polycrystals', and one in ten was off by a factor of 2."}, "notes": ["The crystal is taken as perfectly ordered, and any mixing of its elements on one kind of site, as in a solid solution, would usually lower the conductivity, and greatly if their masses differ widely.", "The conductivity is a mean over directions, for the perfect lattice as it is at 0 K, whether or not that survives to this temperature.", "The force constants were fitted to the forces in 108 randomly displaced supercells, with Born charges found by perturbation theory with r²SCAN.", "The strongest bonds set the cubic forces' share, which says little of a loosely held atom.", "The carriers' medians are weighted by the heat that each mode carries, and that of the free path needn't be the product of the other two. These medians follow whichever modes still carry the heat, so more scattering can raise them.", "The carriers' speed along a direction is only its part that way, and the figures that name no direction are of the mean.", "Branches are counted from the lowest at each wavevector.", "The phonons' mesh has 3,249 wavevectors, and a listed mode's share of the heat is that of all its equivalent wavevectors together. The modes nearest Γ also stand for the longer waves that the mesh misses, so their shares, and those of the lowest frequencies, depend on the mesh.", "Tunnelling between branches is in the conductivity, and is left out of the shares of the heat and of the medians.", "Wavevectors q are in the reciprocal axes of the conventional cell.", "The remaining notes are on the crystal's structure and ground state.", "The gap in r²SCAN+rVV10 is typically 20 to 30% too narrow, by our tests."], "structure": {"cell": {"a": 4.351, "c": 20.517}, "sites": [["Na", "3a", 0, 0, 0], ["La", "3b", 0, 0, 0.5], ["Se", "6c", 0, 0, 0.2474]], "relaxed_in": "r²SCAN+rVV10", "starting_structure": "a calculated one from the Materials Project"}, "values": {"conductivity_W_per_m_K": 3.4, "conductivity_by_axis_W_per_m_K": {"a": 4.3, "b": 4.3, "c": 1.6}, "isotopically_pure_conductivity_W_per_m_K": 3.4, "conductivity_in_100_nm_grains_W_per_m_K": 2.7, "conductivity_by_axis_within_one_100_nm_grain_W_per_m_K": {"a": 3.5, "b": 3.5, "c": 1.2}, "frequency_below_which_heat_is_carried_in_100_nm_grains_cm-1": {"50%": 67, "90%": 132}, "percent_of_heat_by_the_lowest_three_branches_in_100_nm_grains": 83, "lattice_thermal_diffusivity_mm2_per_s": 2.4, "isochoric_heat_capacity_MJ_per_m3_K": 1.43, "heat_carriers": {"median_free_path_nm": 19, "median_speed_km_per_s": 1.8, "median_lifetime_ps": 9.9, "percent_of_heat_capacity_that_carries_half_the_heat": 4.6}, "heat_carriers_along_the_best_direction": {"median_speed_km_per_s": 1.5, "median_lifetime_ps": 9.7, "percent_of_heat_capacity_that_carries_half_the_heat": 2.8}, "heat_carriers_along_the_worst_direction": {"median_speed_km_per_s": 0.94, "median_lifetime_ps": 11, "percent_of_heat_capacity_that_carries_half_the_heat": 1.5}, "frequency_below_which_heat_is_carried_cm-1": {"50%": 63, "90%": 124}, "percent_of_heat_by_frequency_cm-1": {"0 to 20": 9, "20 to 40": 14, "40 to 60": 24, "60 to 80": 26, "80 to 100": 14, "100 to 120": 2, "120 to 140": 5, "140 to 160": 2, "over 160": 5}, "percent_of_heat_by_branch": {"1": 18, "2": 34, "3": 34, "4": 2, "5": 2, "6": 2, "7 to 12": 8}, "modes_that_carry_the_most_heat": [{"branch": 3, "at": "q = (1/19, 0, 0)", "equivalent_wavevectors": 6, "frequency_cm-1": 20, "speed_km_per_s": 4.2, "lifetime_ps": 36, "percent_of_heat": 2.1}, {"branch": 1, "at": "q = (1/19, 0, 1/3)", "equivalent_wavevectors": 6, "frequency_cm-1": 14, "speed_km_per_s": 2.0, "lifetime_ps": 120, "percent_of_heat": 1.6}, {"branch": 2, "at": "q = (2/19, 0, 1/3)", "equivalent_wavevectors": 6, "frequency_cm-1": 24, "speed_km_per_s": 2.1, "lifetime_ps": 130, "percent_of_heat": 1.5}, {"branch": 2, "at": "q = (1/19, 0, 0)", "equivalent_wavevectors": 6, "frequency_cm-1": 12, "speed_km_per_s": 2.5, "lifetime_ps": 49, "percent_of_heat": 1.0}, {"branch": 2, "at": "q = (1/19, 0, 1/3)", "equivalent_wavevectors": 6, "frequency_cm-1": 15, "speed_km_per_s": 2.1, "lifetime_ps": 64, "percent_of_heat": 0.9}, {"branch": 1, "at": "q = (0, 1/19, 1/3)", "equivalent_wavevectors": 6, "frequency_cm-1": 15, "speed_km_per_s": 2.0, "lifetime_ps": 65, "percent_of_heat": 0.9}, {"branch": 3, "at": "q = (2/19, 1/19, 0)", "equivalent_wavevectors": 12, "frequency_cm-1": 51, "speed_km_per_s": 3.8, "lifetime_ps": 13, "percent_of_heat": 0.9}, {"branch": 3, "at": "q = (1/19, 2/19, 1/3)", "equivalent_wavevectors": 12, "frequency_cm-1": 52, "speed_km_per_s": 3.6, "lifetime_ps": 14, "percent_of_heat": 0.8}], "heat_capacity_weighted_anharmonic_linewidth_percent_of_frequency": 2.0, "cubic_forces_at_classical_thermal_displacements_percent_of_harmonic": 21, "four_phonon_percent_of_heat_carrying_phonons_scattering": 13, "tunnelling_percent_of_conductivity": 3}, "ground_state": {"method": "r²SCAN+rVV10", "program": "dft", "energy_above_hull_meV_per_atom": 0, "magnetic_order": "none"}, "notes_on_the_results": {"notes": ["The conductivity would be 24% higher without four-phonon scattering, and unchanged in the relaxation-time approximation.", "Our own correction for the longest sound waves, which phono3py's mesh samples poorly, gives 4% of the conductivity.", "The grains' walls are taken to scatter every phonon. The conductivity in grains includes 0.10 W/(m K) of tunnelling, which was calculated again with the walls' scattering added to the modes' widths. The values by axis within one grain include tunnelling.", "By the fitted force constants, the lowest optical mode at Γ is 112 cm⁻¹, moving the atoms mostly perpendicular to c, with 50% of its kinetic energy on Na, 40% on La and 10% on Se; and the lowest mode of the waves that double the cell, at q = (0, 0, 3/2), is 36 cm⁻¹, moving the atoms mostly perpendicular to c, with 55% of its kinetic energy on La and 45% on Se. Under 40 cm⁻¹ the fit can be off by tens of cm⁻¹, and can hide a weak instability. A mode can be low because its atoms are heavy, so these shares needn't show which atom is held most loosely.", "A separate calculation of its harmonic spectrum, by frozen waves, found no imaginary mode at its own wavevectors."]}, "run_times": {"this_property": ["Drawing of randomly displaced supercells: 1 s on 4 vCPUs (AMD EPYC).", "r²SCAN+rVV10 single point, 68 runs: from 9 s (32 atoms, 2×2×2 k-mesh) to 24 s (32 atoms, 18 k-points) on 16 vCPUs (AMD EPYC), summing to 14 min.", "r²SCAN+rVV10 single point, 44 runs: from 9 s (16 atoms, 2×2×2 k-mesh) to 34 s (28 atoms, 8 k-points) on 4 vCPUs (AMD EPYC), summing to 14 min.", "r²SCAN DFPT permittivity and Born charges with their ground state (4 atoms, 196 k-points, further k-points of its own for the field's response): 28 s on 4 vCPUs (AMD EPYC).", "phono3py and FourPhonon, phonon Boltzmann transport with three-phonon scattering and randomly sampled four-phonon processes, after a fit of force constants to given forces (4 atoms, 3,249 three-phonon q-points): 2.3 min on 16 vCPUs (AMD EPYC).", "Together these used 5.3 vCPU-hours."]}}